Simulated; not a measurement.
{"formula": "CaHfO3", "space_group": "R-3", "property": "electronic permittivity and Born charges", "method": {"name": "HSE06 perturbation theory, with the ions held, on the structure from r²SCAN", "program": "dft", "known_error": "In our tests of HSE06 on 19 crystals without moments, the electronic permittivity was typically 2% from the measured one, and at worst 35% too low."}, "notes": ["The indices and the reflectance, at normal incidence, hold well below the gap and above the vibrations, and the polarisability is by Clausius and Mossotti's relation. A single permittivity is a mean over directions, and the single index and the reflectance follow from the mean electronic permittivity. The principal indices are listed lowest first, and the birefringence is their spread.", "Tensors have x along a and y in the plane of a and b, and a Born tensor is that of the atom at its site's listed position, with a row for each direction of the field.", "The structure's stability wasn't tested in HSE06.", "The values leave out spin–orbit coupling.", "The remaining notes are on the crystal's structure and ground state.", "The gap in r²SCAN is typically 20 to 30% too narrow, by our tests."], "caution": "The crystal's structure or ground state is in some doubt; see the notes after the results.", "values": {"electronic_permittivity": 3.51, "refractive_index": 1.87, "principal_refractive_indices": [1.809, 1.904, 1.904], "birefringence": 0.095, "reflectance_below_the_gap": 0.092, "electronic_polarisability_Å3_per_formula_unit": 7.33, "electronic_permittivity_tensor": [[3.62, 0, 0], [0, 3.62, 0], [0, 0, 3.27]], "born_charges_e": [{"site": "Ca", "mean": 2.53, "tensor": [[2.44, 0.03, 0], [-0.03, 2.44, 0], [0, 0, 2.7]]}, {"site": "Hf", "mean": 4.56, "tensor": [[5.04, -0.01, 0], [0.01, 5.04, 0], [0, 0, 3.59]]}, {"site": "O", "mean": -2.36, "tensor": [[-2.9, -0.52, 0.37], [-0.51, -2.09, -0.36], [0.45, -0.32, -2.1]]}]}, "structure": {"cell": {"a": 5.541, "c": 15.222}, "sites": [["Ca", "6c", 0, 0, 0.1382], ["Hf", "6c", 0, 0, 0.3495], ["O", "18f", 0.0204, 0.3912, 0.9235]], "relaxed_in": "r²SCAN", "starting_structure": "a calculated one from the Open Quantum Materials Database"}, "ground_state": {"method": "r²SCAN", "program": "dft", "energy_above_hull_meV_per_atom": 31, "magnetic_order": "none"}, "notes_on_the_results": {"notes": ["The remaining notes are on the crystal's structure and ground state.", "The crystal lies 31 meV per atom above another structure of this formula, one from the Materials Project in space group Pnma."]}, "run_times": {"this_property": ["HSE06 single point (10 atoms, 25 k-points): 8 s on 16 vCPUs (AMD EPYC).", "HSE06 DFPT permittivity and Born charges with their ground state (10 atoms, 25 k-points, further k-points of its own for the field's response): 28 s on 16 vCPUs (AMD EPYC).", "Together these used 9.6 vCPU-minutes."]}}